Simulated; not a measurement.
{"material": "C2/m Ni₃Sn₄(100) on P6₃/mmc Ta₄AlC₃(0001)", "family": "joints between two conductors", "design": {"substrate": "Ta4AlC3", "film": "Ni3Sn4", "fit": 1}, "method": "One abrupt interface between two stoichiometric slabs in vacuum, at 0 K, with the film strained to the substrate. Indices are on the axes of each space group's standard setting. Each crystal was relaxed beforehand in r²SCAN+rVV10 in VASP. The learned potential PET-MAD ranked its faces and endings, and with D3 chose the arrangement, and but for magnetic metals and some other magnets set the film's thinning and inner displacements and each slab's far face, which DFT holds as they are. r²SCAN+rVV10 in our DFT code (PAW, 480 eV, dipole correction) relaxed up to 6 Å on each side of the interface, and the same atoms of each slab alone, for up to three pairs of endings. The values are those of the pair with the highest work of separation less the cost of its two cuts, which is the potential's less what the bare slabs gain in DFT.", "check_against_measurements": {"summary": "The works were compared with published values for 30 pairs. The 6 pairs of solid elements, whose values rest on estimated surface energies, were 0.27 J/m² off (root mean square), but the 24 of a metal on a carbide, nitride or boride, mostly measured as liquid drops and then raised by 28% (the median by which the solid metals' calculated surface energies exceed their liquids' measured surface tensions), were 1.3 J/m² too high on average, and their differences hardly beat predicting none (1.15 against 1.26 J/m²). The work functions of 41 faces, nearly all of elements, were 0.31 eV off, and 0.11 eV too low on average. Works between other compounds, and the distance, are unchecked. About a fifth of the library was added after this comparison: most of its magnets, ordered alloys and semimetals, every crystal of over 24 atoms, and those with Pr, Nd or a noble gas.", "properties": {"work of separation": {"bar": "missed, with an error in a change of 1.18 J/m², against a bar of 0.45 and 1.44 for predicting no change", "least_change_taken_as_resolved": "1.45 J/m²"}, "contact potential": {"bar": "missed, with an error in a change of 0.41 eV, against a bar of 0.30 and 0.82 for predicting no change", "least_change_taken_as_resolved": "0.45 eV"}}}, "warnings": ["Nothing tests how far the two crystals would react in time, or whether this interface could be grown. Other faces, endings or oxygen contents can give very different values."], "caution": "Some of these results are doubtful; see the notes after them.", "substrate": {"formula": "Ta4AlC3", "space_group": "P6_3/mmc", "lattice_lengths_A": [3.118, 3.118, 24.13], "face": "(0001)", "cells_in_the_ending": 1, "outer_planes_before_relaxing": "Ta, C at 1.2 Å, Ta at 2.5 Å", "on_the_relaxed_bare_face": "each element's outermost atom lies at a depth of 0.0 Å for Ta, 1.2 Å for C and 9.8 Å for Al", "bare_work_function_eV": 4.91}, "film": {"formula": "Ni3Sn4", "space_group": "C2/m", "lattice_lengths_A": [12.135, 4.041, 5.201], "face": "(100)", "cells_in_the_ending": 1, "outer_planes_before_relaxing": "Ni, Sn at 0.8 Å, Sn at 2.0 Å, Ni at 2.5 Å", "on_the_relaxed_bare_face": "each element's outermost atom lies at a depth of 0.0 Å for Ni and 0.1 Å for Sn", "note": "The lattice lengths are the unstrained crystal's, and the bare levels the strained film's.", "bare_work_function_eV": 4.56}, "fit": "3 cells of Ni₃Sn₄(100) on 8 of Ta₄AlC₃(0001), with [001] along [1-100], in 67.4 Å² and 106 atoms; the film is strained by +3.9% and +2.9% in the plane and −2.8% along its normal", "values": {"work_of_separation_J_per_m2": 3.58, "shortest_distance_across_A": 2.52, "contact_potential_eV": -0.35}, "standard_errors": {}, "definitions": {"work_of_separation_J_per_m2": "The energy to part the interface into two relaxed slabs, with the film still strained.", "shortest_distance_across_A": "The shortest distance between an atom of the substrate and one of the film.", "contact_potential_eV": "The film's work function less the substrate's, on the bare faces that join."}, "search": ["the learned potential PET-MAD, with D3's dispersion, relaxed 96 placings of 6 pairs of endings, and has a work of separation of 3.93 J/m² for this one", "Ta₄AlC₃ ends, before relaxing and in one cell of its face, in Ta, C at 1.2 Å, Ta at 2.5 Å", "Ni₃Sn₄ ends, before relaxing and in one cell of its face, in Ni, Sn at 0.8 Å, Sn at 2.0 Å, Ni at 2.5 Å"], "other_endings": ["in the same DFT with Ni₃Sn₄ ending in Sn, Ni at 0.5 Å, Ni at 1.3 Å, Sn at 1.8 Å, which ranks 0.31 J/m² behind: contact potential −0.51 eV and work of separation 3.18 J/m², with a bare work function of 4.40 eV for Ni₃Sn₄ and Ni–Ta nearest across (its joined cell's furthest atom, of Ni, moved 1.13 Å)", "in the same DFT with Ni₃Sn₄ ending in Sn, Ni at 0.8 Å, Sn at 1.7 Å, Sn at 2.9 Å, which ranks 0.42 J/m² behind: contact potential −0.59 eV and work of separation 3.07 J/m², with a bare work function of 4.32 eV for Ni₃Sn₄ and Ni–Ta nearest across (its joined cell's furthest atom, of Ni, moved 3.43 Å; less sure, for a rearranged joined cell)"], "bonding": "shortest distance across 2.52 Å (Ni–Ta, the film's atom first); contacts within 1.17 times their covalent radii and 0.7 Å of both atoms' shortest: Ni–Ta 13.4 per nm² at 2.52–3.08 Å, Sn–Ta 20.8 per nm² at 2.79–3.45 Å", "structure": {"cell_A": [[0.0, 5.401, 0.0], [-12.474, 0.0, 0.0], [0.0, 0.0, 34.56]], "symbols": "Al Ta C Ta C Ta C Ta Al Ta C Ta C Ta C Ta Al Ta C Ta C Ta C Ta Al Ta C Ta C Ta C Ta Al Ta C Ta C Ta C Ta Al Ta C Ta C Ta C Ta Al Ta C Ta C Ta C Ta Al Ta C Ta C Ta C Ta Sn Sn Ni Ni Sn Sn Ni Sn Sn Ni Ni Sn Sn Ni Sn Sn Ni Ni Sn Sn Ni Sn Sn Ni Ni Sn Sn Ni Sn Sn Ni Ni Sn Sn Ni Sn Sn Ni Ni Sn Sn Ni", "substrate_atoms": 64, "positions_from_the_learned_potential_A": [[-7.8, 0.9, 6.51], [-9.36, 0.0, 8.7], [-9.36, 1.8, 9.9], [-7.8, 0.9, 11.18], [-9.35, 5.39, 12.49], [-9.36, 1.8, 13.81], [-7.77, 0.91, 15.07], [-9.35, 5.38, 16.17], [-9.35, 3.6, 6.51], [-10.92, 2.7, 8.7], [-10.92, 4.5, 9.9], [-9.36, 3.6, 11.18], [-10.92, 2.7, 12.49], [-10.91, 4.48, 13.82], [-9.38, 3.55, 15.1], [-10.92, 2.7, 16.46], [-4.68, 0.9, 6.51], [-6.24, 0.0, 8.7], [-6.24, 1.8, 9.9], [-4.68, 0.9, 11.18], [-6.24, 0.01, 12.51], [-6.21, 1.82, 13.84], [-4.68, 0.91, 15.16], [-6.27, 0.01, 16.35], [-6.24, 3.6, 6.51], [-7.8, 2.7, 8.7], [-7.8, 4.5, 9.9], [-6.24, 3.6, 11.18], [-7.79, 2.7, 12.49], [-7.79, 4.49, 13.82], [-6.23, 3.64, 15.12], [-7.8, 2.71, 16.27], [-1.56, 0.9, 6.51], [-3.12, 0.0, 8.7], [-3.12, 1.8, 9.9], [-1.56, 0.9, 11.18], [-3.12, 0.01, 12.51], [-3.14, 1.82, 13.84], [-1.59, 0.91, 15.07], [-3.09, 0.01, 16.36], [-3.12, 3.6, 6.51], [-4.68, 2.7, 8.7], [-4.68, 4.5, 9.9], [-3.12, 3.6, 11.18], [-4.68, 2.72, 12.5], [-4.68, 4.52, 13.85], [-3.13, 3.64, 15.12], [-4.68, 2.74, 16.34], [-10.91, 0.9, 6.51], [-0.0, 0.0, 8.7], [-0.0, 1.8, 9.9], [-10.92, 0.9, 11.18], [-0.0, 5.39, 12.49], [-12.47, 1.8, 13.81], [-10.92, 0.93, 15.08], [-0.01, 5.38, 16.17], [-12.47, 3.6, 6.51], [-1.56, 2.7, 8.7], [-1.56, 4.5, 9.9], [-0.0, 3.6, 11.18], [-1.57, 2.7, 12.5], [-1.56, 4.49, 13.82], [-12.45, 3.55, 15.11], [-1.56, 2.71, 16.27], [-8.84, 0.13, 28.05], [-6.76, 3.29, 27.15], [-6.76, 0.61, 26.39], [-8.83, 4.41, 25.68], [-8.83, 1.75, 25.3], [-6.76, 4.67, 24.11], [-8.83, 3.27, 23.27], [-10.91, 1.84, 22.62], [-8.71, 4.79, 21.26], [-8.86, 2.11, 20.94], [-10.91, 0.56, 20.41], [-6.37, 3.55, 18.99], [-8.72, 1.2, 18.6], [-8.81, 3.86, 18.39], [-0.52, 0.13, 28.05], [-10.92, 3.29, 27.15], [-10.92, 0.61, 26.39], [-0.52, 4.41, 25.68], [-0.52, 1.75, 25.3], [-10.91, 4.67, 24.11], [-0.52, 3.27, 23.27], [-2.64, 1.89, 22.41], [-0.64, 4.79, 21.26], [-0.49, 2.11, 20.94], [-2.65, 0.56, 20.15], [-10.92, 3.25, 19.74], [-0.63, 1.22, 18.6], [-10.91, 5.22, 18.11], [-4.68, 0.13, 28.05], [-2.6, 3.29, 27.15], [-2.6, 0.61, 26.39], [-4.68, 4.41, 25.68], [-4.68, 1.75, 25.3], [-2.6, 4.67, 24.11], [-4.68, 3.27, 23.27], [-6.72, 1.89, 22.42], [-4.68, 4.89, 21.39], [-4.68, 2.36, 20.66], [-6.7, 0.56, 20.16], [-3.0, 3.55, 18.98], [-4.68, 0.9, 18.61], [-0.56, 3.88, 18.4]], "relaxed_positions_A": [[-7.8, 0.9, 6.51], [-9.36, 0.0, 8.7], [-9.36, 1.8, 9.9], [-7.8, 0.9, 11.18], [-9.35, 5.39, 12.5], [-9.36, 1.8, 13.84], [-7.78, 0.9, 15.1], [-9.35, 5.38, 16.24], [-9.35, 3.6, 6.51], [-10.92, 2.7, 8.7], [-10.92, 4.5, 9.9], [-9.36, 3.6, 11.18], [-10.92, 2.7, 12.5], [-10.92, 4.48, 13.84], [-9.36, 3.57, 15.12], [-10.92, 2.71, 16.4], [-4.68, 0.9, 6.51], [-6.24, 0.0, 8.7], [-6.24, 1.8, 9.9], [-4.68, 0.9, 11.18], [-6.23, 0.01, 12.51], [-6.24, 1.81, 13.85], [-4.68, 0.9, 15.15], [-6.25, 0.02, 16.35], [-6.24, 3.6, 6.51], [-7.8, 2.7, 8.7], [-7.8, 4.5, 9.9], [-6.24, 3.6, 11.18], [-7.79, 2.7, 12.5], [-7.79, 4.5, 13.83], [-6.23, 3.63, 15.13], [-7.79, 2.71, 16.3], [-1.56, 0.9, 6.51], [-3.12, 0.0, 8.7], [-3.12, 1.8, 9.9], [-1.56, 0.9, 11.18], [-3.12, 0.01, 12.51], [-3.12, 1.81, 13.85], [-1.58, 0.9, 15.1], [-3.11, 0.02, 16.35], [-3.12, 3.6, 6.51], [-4.68, 2.7, 8.7], [-4.68, 4.5, 9.9], [-3.12, 3.6, 11.18], [-4.68, 2.71, 12.5], [-4.68, 4.52, 13.86], [-3.13, 3.63, 15.13], [-4.68, 2.74, 16.32], [-10.91, 0.9, 6.51], [-0.0, 0.0, 8.7], [-0.0, 1.8, 9.9], [-10.92, 0.9, 11.18], [-0.0, 5.39, 12.5], [-12.47, 1.8, 13.84], [-10.92, 0.92, 15.11], [-0.01, 5.38, 16.24], [-12.47, 3.6, 6.51], [-1.56, 2.7, 8.7], [-1.56, 4.5, 9.9], [-0.0, 3.6, 11.18], [-1.57, 2.7, 12.5], [-1.57, 4.5, 13.84], [-12.47, 3.57, 15.12], [-1.57, 2.71, 16.3], [-8.84, 0.13, 28.13], [-6.76, 3.29, 27.23], [-6.76, 0.61, 26.47], [-8.84, 4.41, 25.76], [-8.84, 1.76, 25.38], [-6.76, 4.68, 24.19], [-8.84, 3.27, 23.35], [-10.92, 1.84, 22.71], [-8.71, 4.81, 21.32], [-8.86, 2.14, 21.02], [-10.92, 0.6, 20.51], [-6.42, 3.6, 19.03], [-8.73, 1.19, 18.68], [-8.86, 3.8, 18.4], [-0.52, 0.13, 28.13], [-10.92, 3.29, 27.23], [-10.92, 0.61, 26.47], [-0.52, 4.41, 25.76], [-0.52, 1.76, 25.38], [-10.92, 4.68, 24.19], [-0.52, 3.27, 23.35], [-2.65, 1.91, 22.47], [-0.65, 4.81, 21.32], [-0.5, 2.13, 21.02], [-2.68, 0.6, 20.22], [-10.92, 3.23, 19.8], [-0.63, 1.19, 18.68], [-10.92, 5.2, 18.2], [-4.68, 0.13, 28.13], [-2.6, 3.29, 27.23], [-2.6, 0.61, 26.47], [-4.68, 4.41, 25.76], [-4.68, 1.76, 25.38], [-2.6, 4.68, 24.19], [-4.68, 3.27, 23.35], [-6.71, 1.91, 22.47], [-4.68, 4.9, 21.45], [-4.68, 2.39, 20.7], [-6.68, 0.6, 20.22], [-2.94, 3.6, 19.03], [-4.68, 0.96, 18.63], [-0.5, 3.8, 18.4]], "largest_force_eV_per_A": 0.021}, "notes_on_the_results": {"warnings": ["The joined cell has rearranged, moving an atom of Ni in Ni₃Sn₄ by 2.5 Å, and another search could end elsewhere.", "Alone, the slab of Ni₃Sn₄ has rearranged, moving an atom of Ni by 2.5 Å. Its bare levels are that slab's, and the work is measured against it."]}, "run_times": ["structure search with the learned potential PET-MAD and D3 (106 atoms): 224 s on 16 vCPUs (Intel Xeon).", "r²SCAN+rVV10 relaxation of a slab in our DFT code, 7 runs (42 to 106 atoms): 54 to 664 s each on 16 vCPUs (Intel Xeon).", "r²SCAN+rVV10 single point of a slab in our DFT code, 7 runs (42 to 106 atoms): 31 to 454 s each on 16 vCPUs (Intel Xeon)."]}